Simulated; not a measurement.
{"formula": "Co3InSn2", "space_group": "P6/mmm", "property": "magnetic ground state among collinear orders", "method": {"name": "r²SCAN", "program": "dft", "known_error": "On metals of V to Ni other than oxides and halides in our tests, it told rightly whether a magnet has a net moment or is an antiferromagnet in 82 of 96, made strong magnets' net moments 14% too large on average, and gave moments to 13 of 22 that have no magnetic order. Its competing phases and elements may have used any of our builds. Put on one zero, their energies agreed within 0.13 meV per atom in nine of ten, but about one magnetic run in fifty ended in another state."}, "notes": ["The moments are spins alone, and a site's is that within a sphere whose radius is about 0.4 of its atom's shortest bond.", "The values with spin–orbit coupling rest on a further run, with no atom moved and the spins started along c. All the others leave it out.", "r²SCAN puts the magnetic metals Cr, Fe and Co too low in energy beside many of their compounds, so one that has been made can seem unstable, most of all where that element is among its competing phases. r²SCAN puts grey tin, the reference for Sn, about 0.1 eV per atom too far below white tin, the metal (against the real difference in Mehl et al., arXiv:2010.07168). So a metal's formation energy can be about 0.1 eV too high for each Sn atom, as our fit to measured intermetallics also finds, with a wide scatter. That changes its energy above the hull only where elemental Sn is a competing phase.", "Plain r²SCAN's moments in the antiferromagnetic metals that we tested were about right where the measured ones are large, but 1 to 2 μB too high where those are about 2 μB or less. Plain r²SCAN also gives moments, small or large, to many metals that have no magnetic order."], "caution": "Some of these results are doubtful; see the notes after them.", "structure": {"cell": {"a": 5.305, "c": 4.227}, "sites": [["Co", "3f", 0.5, 0, 0], ["In", "1a", 0, 0, 0], ["Sn", "2d", "1/3", "2/3", 0.5]], "relaxed_in": "r²SCAN", "starting_structure": "a calculated one, made by putting other elements into a structure from the Materials Project or the Crystallography Open Database and relaxing it with the learned potential PET-OMat"}, "values": {"magnetic_order": "antiferromagnetic", "kind_of_order_is_decided_in_this_method": true, "net_moment_μB_per_formula_unit": 0.0, "site_moments_μB": {"Co": [1.21, -1.21, 1.09, -1.09]}, "with_spin_orbit": {"sizes_of_spin_moments_μB": {"Co": {"from": 1.08, "to": 1.2}}}, "without_it_on_the_same_k_points": {"sizes_of_spin_moments_μB": {"Co": {"from": 1.09, "to": 1.2}}}, "list_of_orders": [{"order": "the ground state's order (spins opposed in 2/3 of the Co–Co pairs at 2.64 Å, all at 4.24 Å and 2/3 at 4.58 Å)", "energy_meV_per_magnetic_atom": -28}, {"order": "spins opposed in none of the Co–Co pairs at 2.64 Å, all at 4.24 Å and none at 4.58 Å", "energy_meV_per_magnetic_atom": -21}, {"order": "parallel spins", "energy_meV_per_magnetic_atom": 0}, {"order": "parallel spins (0.3 to 0.7 μB on Co)", "energy_meV_per_magnetic_atom": 17.5}]}, "ground_state": {"method": "r²SCAN", "program": "dft", "energy_above_hull_meV_per_atom": 34}, "notes_on_the_results": {"notes": ["By their coarse meshes of k-points, the list's energies can be several meV off.", "Spins are opposed in 2/3 of the Co–Co pairs at 2.65 Å.", "This is the lowest state found from nine collinear starts. The list's distances and energies, per Co, are from rougher runs with fewer k-points, on the structure relaxed from parallel spins. With the two compared states relaxed and with the full k-points, this state lies 32 meV per Co below parallel spins. The list leaves out further states, from +26 up.", "In its magnetic order, a distortion strains the crystal by up to 1.4% and shifts atoms by up to 0.02 Å, which is averaged out in the structure that is given."]}}